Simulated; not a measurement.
{"formula": "C4H4O4Pb", "space_group": "P2_1/c", "property": "electric field gradients and quadrupole couplings", "method": {"name": "r²SCAN+rVV10", "program": "dft", "known_error": "In our tests on 74 crystals, 83 quadrupole couplings of various elements lay typically 10% from the measured ones, and within 25% four times in five, though small ones can be far off."}, "notes": ["The gradients are for atoms at rest. Vzz is the tensor's principal value of largest size. A coupling is the size of eQVzz/h, for the isotope's tabulated quadrupole moment Q (Stone, IAEA, INDC(NDS)-0833, 2021). A site's number counts its element's sites in the structure's order.", "Spin–orbit coupling is left out, which can move the gradients at and beside Pb. In our tests it moved some heavy elements' by next to nothing, and Bi's in Bi₂Se₃ by over half.", "We haven't compared a gradient at Pb with measurement, so the known error doesn't cover it.", "Our tests had no ²H. Where water or a CH₃, NH₃ or NH₄ group turns, a measured coupling is an average, and can be far smaller.", "The remaining notes are on the crystal's structure and ground state.", "The gap in r²SCAN+rVV10 is typically 20 to 30% too narrow, by our tests.", "With spin–orbit coupling a gap in r²SCAN+rVV10 is usually too narrow, so it needn't be nearer the real one than the gap without."], "caution": "Some of these results are doubtful; see the notes after them.", "structure": {"cell": {"a": 9.519, "b": 6.605, "c": 8.915, "beta": 105.86}, "sites": [["Pb", "4e", 0.0673, 0.2402, 0.3614], ["H", "4e", 0.3146, 0.6524, 0.1424], ["H", "4e", 0.3912, 0.0708, 0.0367], ["H", "4e", 0.4108, 0.6954, 0.0031], ["H", "4e", 0.4912, 0.5527, 0.7083], ["C", "4e", 0.1875, 0.73, 0.4266], ["C", "4e", 0.28, 0.0566, 0.2116], ["C", "4e", 0.3284, 0.7407, 0.5543], ["C", "4e", 0.3826, 0.5364, 0.6279], ["O", "4e", 0.0871, 0.641, 0.9245], ["O", "4e", 0.1426, 0.0462, 0.1428], ["O", "4e", 0.1722, 0.5988, 0.3199], ["O", "4e", 0.3277, 0.1426, 0.3402]], "relaxed_in": "r²SCAN+rVV10", "starting_structure": "a measured one from the Crystallography Open Database"}, "values": {"sites": {"Pb": {"Vzz_1e21_V_per_m2": 13.9, "asymmetry": 0.3}, "H1": {"Vzz_1e21_V_per_m2": 2.7, "asymmetry": 0.04, "isotope": "2H", "quadrupole_coupling_size_MHz": 0.187, "highest_NQR_line_MHz": 0.142}, "H2": {"Vzz_1e21_V_per_m2": 2.64, "asymmetry": 0.03, "isotope": "2H", "quadrupole_coupling_size_MHz": 0.182, "highest_NQR_line_MHz": 0.138}, "H3": {"Vzz_1e21_V_per_m2": 2.7, "asymmetry": 0.01, "isotope": "2H", "quadrupole_coupling_size_MHz": 0.187, "highest_NQR_line_MHz": 0.141}, "H4": {"Vzz_1e21_V_per_m2": 2.77, "asymmetry": 0.02, "isotope": "2H", "quadrupole_coupling_size_MHz": 0.192, "highest_NQR_line_MHz": 0.145}, "C1": {"Vzz_1e21_V_per_m2": 4.34, "asymmetry": 0.52}, "C2": {"Vzz_1e21_V_per_m2": 4.12, "asymmetry": 0.47}, "C3": {"Vzz_1e21_V_per_m2": -1.09, "asymmetry": 0.98}, "C4": {"Vzz_1e21_V_per_m2": -0.9, "asymmetry": 0.95}, "O1": {"Vzz_1e21_V_per_m2": -12.1, "asymmetry": 0.66, "Vzz_axis": "at 88° to its shortest bond (to C)", "isotope": "17O", "quadrupole_coupling_size_MHz": 7.5, "highest_NQR_line_MHz": 2.1}, "O2": {"Vzz_1e21_V_per_m2": -10.8, "asymmetry": 0.81, "Vzz_axis": "at 87° to its shortest bond (to C)", "isotope": "17O", "quadrupole_coupling_size_MHz": 6.67, "highest_NQR_line_MHz": 1.82}, "O3": {"Vzz_1e21_V_per_m2": -11.7, "asymmetry": 0.59, "Vzz_axis": "at 86° to its shortest bond (to C)", "isotope": "17O", "quadrupole_coupling_size_MHz": 7.26, "highest_NQR_line_MHz": 2.06}, "O4": {"Vzz_1e21_V_per_m2": -12.2, "asymmetry": 0.38, "Vzz_axis": "at 86° to its shortest bond (to C)", "isotope": "17O", "quadrupole_coupling_size_MHz": 7.58, "highest_NQR_line_MHz": 2.21}}}, "ground_state": {"method": "r²SCAN+rVV10", "program": "dft", "energy_above_hull_meV_per_atom": 100, "magnetic_order": "none"}, "notes_on_the_results": {"notes": ["By Löwdin's projections, O1's p orbital along the axis of Vzz holds 1.81 electrons, and the two across it 1.51 each on average; O3's p orbital along the axis of Vzz holds 1.80 electrons, and the two across it 1.51 each on average; O4's p orbital along the axis of Vzz holds 1.79 electrons, and the two across it 1.51 each on average. These counts move charge from anions to cations, so they compare only between sites with like neighbours, and to about 0.03 electron. In our tests such counts followed large changes of a gradient, but not always those of about 10%.", "Where the asymmetry is near 1, Vzz's sign and axis say little.", "The remaining notes are on the crystal's structure and ground state.", "Its volume ends 5% smaller than in the measured structure from which it began. The calculation leaves out thermal and zero-point expansion."]}, "run_times": {"this_property": ["r²SCAN+rVV10 single point with electric field gradients (52 atoms, 72 k-points): 20 s on 16 vCPUs (AMD EPYC).", "r²SCAN+rVV10 single point (52 atoms, 72 k-points): 32 s on 16 vCPUs (AMD EPYC).", "Together these used 14 vCPU-minutes."]}}